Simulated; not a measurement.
{"material": "amorphous Si₆₉Mg₃₁ oxynitride with 50% N", "nominal_atomic_percent": {"Mg": 13.18, "N": 28.74, "O": 28.74, "Si": 29.34}, "how_its_cells_were_made": "The learned potential PET-MAD-S 1.6 cooled 6 melts of about 100 atoms (starting temperature 3700 to 4300 K) at 82 to 94 K/ps, with its pressure corrected to DFT's, to 45% of their starting temperature, and then to 300 K in a few ps. VASP, in r²SCAN+rVV10 without spin, then relaxed each glass's atoms and volume at 0 K. Springs kept the hot anions from pairing. So fast a quench leaves more disorder than a real glass has, and the composition may really crystallise or unmix.", "cells": 6, "density": {"method": "The volume that VASP's r²SCAN+rVV10 gave after the learned potential's quench.", "known_error": "It was 4% from the measured density (root mean square) in 45 oxide glasses and dense films.", "g_per_cm3": 2.84}, "thermal_conductivity": {"method": "Calculated by the harmonic theory of Allen and Feldman, in r²SCAN+rVV10 without spin, by our plane-wave PAW DFT code. That relaxed each cell's atoms again at its volume, to 0.003 eV/Å, and found its force constants by perturbation theory, at 500 eV and Γ. They were interpolated to 4×4×4 wavevectors, with the long-ranged forces of the Born charges. A mode's diffusivity sums its couplings to the others by the heat flux, and we gave that sum's delta function a Gaussian's standard deviation of 1.5 to 1.6 meV, which is four spacings of the lower half of the modes. The modes have Bose–Einstein statistics, and the structure is frozen at every temperature. Anharmonicity, the long free paths of sound waves, any electrons' heat and a film's interfaces are left out.", "known_error": "It usually reads low, and it failed its check on films. For about 55 bulk oxide glasses at room temperature, it gave a median 0.8 of the measured value, and 0.65 to 1.1 for eight in ten. About a quarter of those were measured as diffusivities, which we multiplied by our own heat capacities. For 19 oxide and nitride films the median was 0.8 too, but that range was 0.5 to 1.6, and it predicted the changes between one laboratory's films no better than assuming none. In–Zn and In–Ga–Zn oxides read 0.45 to 0.75, and no oxide of Hf or Zr could be checked. Other temperatures are nearly unchecked, and the cold values can be much lower still, as Si₃N₄'s was at 100 K.", "numerical_tests": "In tests on three to fourteen oxide cells each, other k-points, a higher cutoff or HSE06 moved the value at 300 K by under 2%. Twice the atoms moved Al₂O₃'s by 2%, and SiO₂'s by −1 ± 8%. VASP's force constants, with our own sum, agreed within 3% in two cells.", "cautions": ["Some of these results are doubtful; see the notes after them."], "at_300_k_w_per_m_k": 1.17, "its_standard_error_over_the_cells": 0.02, "by_cell_at_300_k_w_per_m_k": {"1": 1.21, "2": 1.14, "3": 1.26, "4": 1.18, "5": 1.1, "6": 1.14}, "thermal_diffusivity_at_300_k_mm2_per_s": 0.547, "by_temperature_w_per_m_k": {"100 K": 0.485, "150 K": 0.743, "200 K": 0.932, "250 K": 1.07, "300 K": 1.17, "400 K": 1.31, "500 K": 1.39, "600 K": 1.44}, "notes_on_the_results": {"cautions": ["In cells 2, 3 and 5, halving or doubling the Gaussian changes the value at 100 K by 11 to 13%."]}}, "minimum_thermal_conductivity": {"method": "Cahill and Pohl's formula, for comparison, with the speeds of sound from Voigt's averages of VASP's r²SCAN+rVV10 elastic constants. For those a learned potential proposed how the ions follow a strain.", "known_error": "For about 75 oxides and nitrides, the value at 300 K was a median 1.0 times the measured one, and 0.7 to 1.6 for eight in ten. Such cells' Young's moduli average about a fifth under the measured ones, so the speeds are probably a tenth low.", "longitudinal_and_transverse_speeds_km_per_s": [8.08, 4.66], "at_300_k_w_per_m_k": 1.4, "at_high_temperature_w_per_m_k": 1.9}, "thermodynamics": {"method": "Our harmonic sums over the same r²SCAN+rVV10 modes of our DFT code, at constant volume.", "known_error": "They weren't checked against measurements. They leave out anharmonicity, expansion, the glass transition and the configurational entropy.", "heat_capacity_j_per_g_k": {"100 K": 0.223, "150 K": 0.389, "200 K": 0.534, "250 K": 0.655, "300 K": 0.755, "400 K": 0.9, "500 K": 0.995, "600 K": 1.06}, "vibrational_entropy_at_300_k_j_per_k_and_mole_of_atoms": 12.6, "zero_point_energy_mev_per_atom": 99.8}, "vibrations": {"method": "Our sums over the same harmonic r²SCAN+rVV10 modes and Allen–Feldman diffusivities of our DFT code, with the cells pooled. A participation ratio is 1 where all atoms share a mode's energy equally.", "known_error": "They weren't checked against measurements. In four cells of various glasses, VASP's wavenumbers agreed within about 5 cm⁻¹ (root mean square). So small a cell describes the lowest band poorly, and overstates a localised mode's participation ratio.", "columns": ["per cent of the modes", "their mean diffusivity in mm²/s", "per cent of the conductivity at 300 K", "their mean participation ratio at Γ", "per cent of the infrared intensity at Γ, by the Born charges of every cell"], "by_wavenumber_per_cm": {"0 to 100": [2.3, 1.458, 9.9, 0.31, 0.3], "100 to 200": [10.6, 0.768, 23.3, 0.4, 1.6], "200 to 300": [13.9, 0.628, 23.3, 0.43, 2.8], "300 to 400": [13.8, 0.567, 18.7, 0.47, 4.9], "400 to 500": [12.5, 0.446, 11.6, 0.47, 8.8], "500 to 600": [9.4, 0.344, 5.7, 0.39, 9.0], "600 to 700": [7.3, 0.258, 2.7, 0.32, 5.5], "700 to 800": [6.9, 0.2, 1.6, 0.27, 10.6], "800 to 900": [7.0, 0.188, 1.2, 0.21, 19.0], "900 to 1000": [7.2, 0.227, 1.1, 0.19, 19.6], "1000 to 1100": [5.3, 0.248, 0.7, 0.15, 11.1], "1100 to 1200": [3.1, 0.183, 0.2, 0.08, 5.0], "1200 to 1300": [0.8, 0.109, 0.0, 0.03, 1.7], "1300 to 1400": [0.1, 0.022, 0.0, 0.01, 0.1]}}, "dielectric_response": {"method": "Perturbation theory in r²SCAN+rVV10 by our DFT code, on a shifted 2×2×2 mesh, with the ions' part from the harmonic modes at Γ. One soft mode can dominate that part in a cell, so these are medians over every cell.", "known_error": "These weren't themselves checked against measurements. In 356 oxide cells both constants were a median 2% above those of a method in VASP, whose static constant erred by about 25% against measured oxides. That one was 1.6 to 1.8 times too high for five of nine films with much La or Zr, and only 0.4 to 0.6 of the four highest measured constants, those of Nb₂O₅, SrTa₂O₆, LaLuO₃ and a bismuth borate.", "electronic_dielectric_constant": 3.2, "static_dielectric_constant": 8.07, "mean_born_charges_e": {"Mg": 2.06, "N": -2.23, "O": -1.9, "Si": 3.12}}, "run_times": ["r²SCAN+rVV10 relaxation, perturbation theory with a field and Allen–Feldman sums in our DFT code, 6 runs (99 to 103 atoms): 328 to 476 s each on 16 vCPUs (AMD EPYC)."]}